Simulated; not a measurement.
{"formula": "La2Rh4Ge3Sb", "space_group": "P-4m2", "property": "optical response and colour of a metal", "method": {"name": "r²SCAN", "program": "dft", "known_error": "In our tests on 21 metals, its reflectance near 633 nm missed the measured one by 4 percentage points in the median, but by 19 to 28 in copper, TiN and AuAl₂, and in an earlier test by 38 in VN."}, "notes": ["The spectrum is that of independent particles, without local fields or spin–orbit coupling. The free electrons' damping isn't calculated, but taken as 0.1 eV. The transitions between bands are smeared by 0.1 eV, and their lifetimes, which would smooth peaks and dips, are left out.", "A reflectance is a flat surface's at normal incidence, and the colour is that of its mirror reflection in daylight. They and ε are means over polarisations. The film is free-standing and has that mean ε, and the sunlight is AM1.5G. The sphere is far smaller than the wavelength, and a value for a range is a mean over photon energy.", "r²SCAN misplaces the f levels of La, so the transitions from or to them are unreliable.", "The lowest plasmon is taken as the first energy at which ε₁ rises through zero with an ε₂ under 2, or under 5 if that zero is sharp. The strongest peak of energy loss can lie far higher. Over 8 eV ε₁ often grazes zero, so the plasmon can be many eV wide, and another zero could have counted. Its energy hasn't been tested against measurement."], "structure": {"cell": {"a": 4.355, "c": 10.202}, "sites": [["La", "2g", 0, 0.5, 0.2485], ["Rh", "1a", 0, 0, 0], ["Rh", "1b", 0.5, 0.5, 0], ["Rh", "2g", 0, 0.5, 0.634], ["Ge", "1c", 0.5, 0.5, 0.5], ["Ge", "2g", 0, 0.5, 0.8761], ["Sb", "1d", 0, 0, 0.5]], "relaxed_in": "r²SCAN", "starting_structure": "a calculated one from the Alexandria database"}, "values": {"unscreened_plasma_energy_of_free_electrons_eV": 3.85, "least_unscreened_plasma_energy_over_polarisations_eV": 2.4, "polarisation_of_plasmon_and_onset": "across c", "lowest_plasmon_eV": 15.05, "interband_onset_eV": null, "reflectance_percent": {"450 nm": 42, "550 nm": 45, "633 nm": 50, "650 nm": 52}, "permittivity_at_633_nm": {"ε1": -1.8, "ε2": 13}, "interband_ε2": {"0.5 eV": 56, "0.75 eV": 39, "1 eV": 32, "1.25 eV": 33, "1.5 eV": 18, "2 eV": 13, "3 eV": 11, "5 eV": 8.6}, "plasmonic_quality_−ε1/ε2_at_633_nm": 0.13, "colour_CIELAB": {"L*": 73, "a*": 1, "b*": 4, "C*": 4}, "sunlight_absorbed_by_an_opaque_piece_percent": 45, "daylight_through_a_10_nm_film_percent": 33, "width_of_hyperbolic_range_eV": 0.0, "absorption_of_a_small_sphere_in_water_um2_per_um3": {"400 to 700 nm": 19, "700 to 1350 nm": 6.3}, "mean_interband_ε2_from_800_to_2500_nm": 35}, "ground_state": {"method": "r²SCAN", "program": "dft", "energy_above_hull_meV_per_atom": 57, "magnetic_order": "none"}, "notes_on_the_results": {"notes": ["The free electrons' plasma energy is 3.85 eV (4.4 across c and 2.4 along c). The plasmon is given for light polarised across c, where the crystal conducts best. That polarisation's ε₁ first rises through zero at 2.05 eV, but with an ε₂ of 14 that is too damped to count as a plasmon. The lowest zero that is sharp, or has little loss, is the plasmon at 15.05 eV.", "For light polarised across c, the ε₂ of the transitions between bands is already over 1 at 0.3 eV, the lowest energy that is looked at, so no onset is given. A clear window, in which it stays under 1 just above the plasmon, is looked for only where the plasmon lies under 5 eV.", "At 633 nm, depending on the polarisation, it reflects 51% across c and 49% along c, a contrast of 2 points.", "The absorption of a small sphere of it in water has no strong, clear peak between 0.5 and 5 eV, but rises to 47 μm² per μm³ by 5 eV. The sphere's plasmon needs ε₁ near −3.5 and a small ε₂.", "From 4.93 eV to 6.31 eV, ε₁ is negative for one polarisation and positive for another, and that is the widest of several such stretches. But to count as hyperbolic it has to be larger in size than ε₂ in both, and no such range is 0.05 eV wide. Within that stretch it comes nearest at 5.32 eV, where ε is 2.2 + 8.3i across c and −1.9 + 8.6i along c."]}, "run_times": {"this_property": ["r²SCAN single point with independent-particle optics (10 atoms, 294 k-points, 147-point k-mesh for the optics, 177 bands, k·p interpolation between the k-points): 2.0 min on 4 vCPUs (AMD EPYC)."]}}